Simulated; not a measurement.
{"material": "amorphous Ta₁O₁.₈₂N₀.₄₅ on 4H-SiC", "family": "amorphous insulators on GaN and silicon carbide", "design": {"channel": "4H-SiC", "host": "Ta", "guest": null, "share": 0.2, "nitrogen": 0.2}, "what": "one periodic stack of amorphous Ta₁O₁.₈₂N₀.₄₅ and 4H-SiC(0001), with two interfaces", "formula": "Ta29C120H24N15O62Si120", "method": "Quenched from the melt with the learned potential PET-MAD, and partly relaxed in r²SCAN with the channel's inner planes held. The barriers use this stack's line-up, HSE06 edges for the channel, and dielectric-dependent PBE0 edges for the vibrating glass. The channel is two mirrored halves, whose backs are capped with hydrogen and face each other across a gap.", "check_against_measurements": {"summary": "Barriers for holes were compared with 18 photoemission values from three groups, mostly of simple oxides on GaN. A change of insulator within one group's values was 0.63 eV off, against 1.03 eV for predicting no change, but among the metal oxides alone it was hardly better than predicting no change. Barriers for electrons failed the same check (1.6 eV off, no better than no change), and oxynitrides, the interface's own dipole and the other properties are unchecked.", "properties": {"barrier for holes": {"bar": "missed, with an error in a change of 0.63 eV, where 0.5 was allowed and predicting no change gives 1.03", "least_change_taken_as_resolved": "0.65 eV"}}, "failed": {"barrier for electrons": "an error in a change of 1.63 eV, against a bar of 0.50 and 1.60 for predicting no change"}}, "known_limit": "Against 12 measured cases on GaN and SiC, ten of this method's conduction edges were within about 0.8 eV, as often high as low. MgO's was about 3 eV too low, and that of an oxide of Al and Ti 1.5 eV too high. So a change in the barrier for electrons between insulators was no better than predicting none.", "caveats": ["By our own rule, a cell is partly crystallised if its cations' strongest Bragg peak is over half a perfect crystal's. Glassy ones have 0.15 to 0.4 of it, and some lie between.", "The hybrid's gaps of these glasses can miss those of real films by about 2 eV either way. Silica's is 9.9 eV against a measured 8.9 (Afanas'ev and Stesmans, 2000), and MgO's barriers on GaN are 2.3 eV for holes and 0.1 for electrons, against a measured 1.2 and 2.8 (Supardan and colleagues, 2019)."], "quench_ps": 13.8, "partly_crystallised": false, "strongest_bragg_peak_of_the_cations": 0.383, "barriers_ev": {"electrons": 0.278, "holes": 0.76}, "r2scan_gap_at_one_k_point_ev": 2.503, "largest_force_left_ev_angstrom": 0.141, "structure_from_learned_potential": {"lattice_angstrom": [[9.228, 5.328, 0.0], [-9.228, 5.328, 0.0], [0.0, 0.0, 45.486]], "sites_fractional": [["Si", 0.0005, 0.5008, 0.6015], ["Si", 0.1707, 0.8351, 0.6029], ["Si", 0.0006, 0.9978, 0.6025], ["Si", 0.1681, 0.333, 0.6032], ["Si", 0.3321, 0.6671, 0.6022], ["Si", 0.3342, 0.1663, 0.6016], ["Si", 0.4997, 0.4987, 0.6033], ["Si", 0.6683, 0.8334, 0.6034], ["Si", 0.5023, 0.0016, 0.6021], ["Si", 0.6679, 0.3353, 0.6021], ["Si", 0.8333, 0.6658, 0.6026], ["Si", 0.8321, 0.1648, 0.6026], ["C", 0.1667, 0.6675, 0.5883], ["C", 0.3358, 0.0009, 0.5883], ["C", 0.1662, 0.1654, 0.5888], ["C", 0.3342, 0.5003, 0.5893], ["C", 0.5014, 0.8333, 0.589], ["C", 0.5, 0.3333, 0.5885], ["C", 0.6664, 0.666, 0.5893], ["C", 0.8347, 0.9992, 0.589], ["C", 0.6678, 0.1681, 0.5886], ["C", 0.8343, 0.5014, 0.5884], ["C", 0.0011, 0.8321, 0.5891], ["C", 0.0005, 0.3325, 0.5889], ["Si", 0.1665, 0.6669, 0.547], ["Si", 0.3338, 0.0001, 0.547], ["Si", 0.1661, 0.1664, 0.5472], ["Si", 0.3335, 0.5, 0.5474], ["Si", 0.5004, 0.8332, 0.5473], ["Si", 0.4999, 0.3333, 0.5471], ["Si", 0.6663, 0.6665, 0.5475], ["Si", 0.8336, 0.9998, 0.5473], ["Si", 0.6668, 0.167, 0.5471], ["Si", 0.8335, 0.5005, 0.547], ["Si", 0.0, 0.8329, 0.5473], ["Si", 0.0001, 0.3329, 0.5473], ["C", 0.1667, 0.5, 0.5334], ["C", 0.3333, 0.8333, 0.5334], ["C", 0.1667, 1.0, 0.5334], ["C", 0.3333, 0.3333, 0.5334], ["C", 0.5, 0.6667, 0.5334], ["C", 0.5, 0.1667, 0.5334], ["C", 0.6667, 0.5, 0.5334], ["C", 0.8333, 0.8333, 0.5334], ["C", 0.6667, 1.0, 0.5334], ["C", 0.8333, 0.3333, 0.5334], ["C", 0.0, 0.6667, 0.5334], ["C", 0.0, 0.1667, 0.5334], ["Si", 0.1667, 0.5, 0.4918], ["Si", 0.3333, 0.8333, 0.4918], ["Si", 0.1667, 1.0, 0.4918], ["Si", 0.3333, 0.3333, 0.4918], ["Si", 0.5, 0.6667, 0.4918], ["Si", 0.5, 0.1667, 0.4918], ["Si", 0.6667, 0.5, 0.4918], ["Si", 0.8333, 0.8333, 0.4918], ["Si", 0.6667, 1.0, 0.4918], ["Si", 0.8333, 0.3333, 0.4918], ["Si", 0.0, 0.6667, 0.4918], ["Si", 0.0, 0.1667, 0.4918], ["C", 0.1667, 0.6667, 0.4779], ["C", 0.3333, 0.0, 0.4779], ["C", 0.1667, 0.1667, 0.4779], ["C", 0.3333, 0.5, 0.4779], ["C", 0.5, 0.8333, 0.4779], ["C", 0.5, 0.3333, 0.4779], ["C", 0.6667, 0.6667, 0.4779], ["C", 0.8333, 0.0, 0.4779], ["C", 0.6667, 0.1667, 0.4779], ["C", 0.8333, 0.5, 0.4779], ["C", 0.0, 0.8333, 0.4779], ["C", 0.0, 0.3333, 0.4779], ["Si", 0.1667, 0.6667, 0.4364], ["Si", 0.3333, 0.0, 0.4364], ["Si", 0.1667, 0.1667, 0.4364], ["Si", 0.3333, 0.5, 0.4364], ["Si", 0.5, 0.8333, 0.4364], ["Si", 0.5, 0.3333, 0.4364], ["Si", 0.6667, 0.6667, 0.4364], ["Si", 0.8333, 0.0, 0.4364], ["Si", 0.6667, 0.1667, 0.4364], ["Si", 0.8333, 0.5, 0.4364], ["Si", 0.0, 0.8333, 0.4364], ["Si", 0.0, 0.3333, 0.4364], ["C", 1.0, 0.5, 0.4227], ["C", 0.1667, 0.8333, 0.4227], ["C", 0.0, 0.0, 0.4227], ["C", 0.1667, 0.3333, 0.4227], ["C", 0.3333, 0.6667, 0.4227], ["C", 0.3333, 0.1667, 0.4227], ["C", 0.5, 0.5, 0.4227], ["C", 0.6667, 0.8333, 0.4227], ["C", 0.5, 1.0, 0.4227], ["C", 0.6667, 0.3333, 0.4227], ["C", 0.8333, 0.6667, 0.4227], ["C", 0.8333, 0.1667, 0.4227], ["Si", 1.0, 0.5, 0.3811], ["Si", 0.1667, 0.8333, 0.3811], ["Si", 0.0, 0.0, 0.3811], ["Si", 0.1667, 0.3333, 0.3811], ["Si", 0.3333, 0.6667, 0.3811], ["Si", 0.3333, 0.1667, 0.3811], ["Si", 0.5, 0.5, 0.3811], ["Si", 0.6667, 0.8333, 0.3811], ["Si", 0.5, 1.0, 0.3811], ["Si", 0.6667, 0.3333, 0.3811], ["Si", 0.8333, 0.6667, 0.3811], ["Si", 0.8333, 0.1667, 0.3811], ["C", 0.1667, 0.6667, 0.3672], ["C", 0.3333, 0.0, 0.3672], ["C", 0.1667, 0.1667, 0.3672], ["C", 0.3333, 0.5, 0.3672], ["C", 0.5, 0.8333, 0.3672], ["C", 0.5, 0.3333, 0.3672], ["C", 0.6667, 0.6667, 0.3672], ["C", 0.8333, 0.0, 0.3672], ["C", 0.6667, 0.1667, 0.3672], ["C", 0.8333, 0.5, 0.3672], ["C", 0.0, 0.8333, 0.3672], ["C", 0.0, 0.3333, 0.3672], ["H", 0.1667, 0.6667, 0.3437], ["H", 0.3333, 0.0, 0.3437], ["H", 0.1667, 0.1667, 0.3437], ["H", 0.3333, 0.5, 0.3437], ["H", 0.5, 0.8333, 0.3437], ["H", 0.5, 0.3333, 0.3437], ["H", 0.6667, 0.6667, 0.3437], ["H", 0.8333, 0.0, 0.3437], ["H", 0.6667, 0.1667, 0.3437], ["H", 0.8333, 0.5, 0.3437], ["H", 0.0, 0.8333, 0.3437], ["H", 0.0, 0.3333, 0.3437], ["Si", 0.9983, 0.5015, 0.0013], ["Si", 0.1653, 0.836, 0.0013], ["Si", 0.0026, 0.0035, 0.0007], ["Si", 0.1678, 0.3352, 0.9995], ["Si", 0.3324, 0.672, 0.9999], ["Si", 0.3335, 0.1734, 0.9984], ["Si", 0.5046, 0.5034, 0.0009], ["Si", 0.6657, 0.8337, 0.0009], ["Si", 0.5017, 0.0038, 0.999], ["Si", 0.665, 0.3346, 0.0009], ["Si", 0.8351, 0.6731, 0.0003], ["Si", 0.8288, 0.1662, 0.9984], ["C", 0.1656, 0.6685, 0.0145], ["C", 0.3341, 0.004, 0.0124], ["C", 0.1676, 0.1699, 0.0141], ["C", 0.335, 0.5046, 0.0126], ["C", 0.4994, 0.8363, 0.0135], ["C", 0.4993, 0.3351, 0.0144], ["C", 0.6684, 0.6694, 0.0148], ["C", 0.8335, 0.0023, 0.013], ["C", 0.6663, 0.1684, 0.014], ["C", 0.8327, 0.5034, 0.0134], ["C", 0.0006, 0.8365, 0.0147], ["C", 0.9983, 0.3335, 0.0126], ["Si", 0.1666, 0.667, 0.0557], ["Si", 0.3338, 0.0013, 0.0548], ["Si", 0.1672, 0.1673, 0.0553], ["Si", 0.3337, 0.5008, 0.055], ["Si", 0.4997, 0.8339, 0.0552], ["Si", 0.4995, 0.3332, 0.0555], ["Si", 0.6671, 0.667, 0.0558], ["Si", 0.8334, 0.0007, 0.0551], ["Si", 0.6665, 0.1666, 0.0553], ["Si", 0.833, 0.5006, 0.0554], ["Si", 1.0, 0.8339, 0.0558], ["Si", 0.9993, 0.3327, 0.0549], ["C", 0.1667, 0.5, 0.0691], ["C", 0.3333, 0.8333, 0.0691], ["C", 0.1667, 1.0, 0.0691], ["C", 0.3333, 0.3333, 0.0691], ["C", 0.5, 0.6667, 0.0691], ["C", 0.5, 0.1667, 0.0691], ["C", 0.6667, 0.5, 0.0691], ["C", 0.8333, 0.8333, 0.0691], ["C", 0.6667, 1.0, 0.0691], ["C", 0.8333, 0.3333, 0.0691], ["C", 0.0, 0.6667, 0.0691], ["C", 0.0, 0.1667, 0.0691], ["Si", 0.1667, 0.5, 0.1107], ["Si", 0.3333, 0.8333, 0.1107], ["Si", 0.1667, 1.0, 0.1107], ["Si", 0.3333, 0.3333, 0.1107], ["Si", 0.5, 0.6667, 0.1107], ["Si", 0.5, 0.1667, 0.1107], ["Si", 0.6667, 0.5, 0.1107], ["Si", 0.8333, 0.8333, 0.1107], ["Si", 0.6667, 1.0, 0.1107], ["Si", 0.8333, 0.3333, 0.1107], ["Si", 0.0, 0.6667, 0.1107], ["Si", 0.0, 0.1667, 0.1107], ["C", 0.1667, 0.6667, 0.1246], ["C", 0.3333, 0.0, 0.1246], ["C", 0.1667, 0.1667, 0.1246], ["C", 0.3333, 0.5, 0.1246], ["C", 0.5, 0.8333, 0.1246], ["C", 0.5, 0.3333, 0.1246], ["C", 0.6667, 0.6667, 0.1246], ["C", 0.8333, 0.0, 0.1246], ["C", 0.6667, 0.1667, 0.1246], ["C", 0.8333, 0.5, 0.1246], ["C", 0.0, 0.8333, 0.1246], ["C", 0.0, 0.3333, 0.1246], ["Si", 0.1667, 0.6667, 0.1661], ["Si", 0.3333, 0.0, 0.1661], ["Si", 0.1667, 0.1667, 0.1661], ["Si", 0.3333, 0.5, 0.1661], ["Si", 0.5, 0.8333, 0.1661], ["Si", 0.5, 0.3333, 0.1661], ["Si", 0.6667, 0.6667, 0.1661], ["Si", 0.8333, 0.0, 0.1661], ["Si", 0.6667, 0.1667, 0.1661], ["Si", 0.8333, 0.5, 0.1661], ["Si", 0.0, 0.8333, 0.1661], ["Si", 0.0, 0.3333, 0.1661], ["C", 1.0, 0.5, 0.1798], ["C", 0.1667, 0.8333, 0.1798], ["C", 0.0, 0.0, 0.1798], ["C", 0.1667, 0.3333, 0.1798], ["C", 0.3333, 0.6667, 0.1798], ["C", 0.3333, 0.1667, 0.1798], ["C", 0.5, 0.5, 0.1798], ["C", 0.6667, 0.8333, 0.1798], ["C", 0.5, 1.0, 0.1798], ["C", 0.6667, 0.3333, 0.1798], ["C", 0.8333, 0.6667, 0.1798], ["C", 0.8333, 0.1667, 0.1798], ["Si", 1.0, 0.5, 0.2214], ["Si", 0.1667, 0.8333, 0.2214], ["Si", 0.0, 0.0, 0.2214], ["Si", 0.1667, 0.3333, 0.2214], ["Si", 0.3333, 0.6667, 0.2214], ["Si", 0.3333, 0.1667, 0.2214], ["Si", 0.5, 0.5, 0.2214], ["Si", 0.6667, 0.8333, 0.2214], ["Si", 0.5, 1.0, 0.2214], ["Si", 0.6667, 0.3333, 0.2214], ["Si", 0.8333, 0.6667, 0.2214], ["Si", 0.8333, 0.1667, 0.2214], ["C", 0.1667, 0.6667, 0.2353], ["C", 0.3333, 0.0, 0.2353], ["C", 0.1667, 0.1667, 0.2353], ["C", 0.3333, 0.5, 0.2353], ["C", 0.5, 0.8333, 0.2353], ["C", 0.5, 0.3333, 0.2353], ["C", 0.6667, 0.6667, 0.2353], ["C", 0.8333, 0.0, 0.2353], ["C", 0.6667, 0.1667, 0.2353], ["C", 0.8333, 0.5, 0.2353], ["C", 0.0, 0.8333, 0.2353], ["C", 0.0, 0.3333, 0.2353], ["H", 0.1667, 0.6667, 0.2588], ["H", 0.3333, 0.0, 0.2588], ["H", 0.1667, 0.1667, 0.2588], ["H", 0.3333, 0.5, 0.2588], ["H", 0.5, 0.8333, 0.2588], ["H", 0.5, 0.3333, 0.2588], ["H", 0.6667, 0.6667, 0.2588], ["H", 0.8333, 0.0, 0.2588], ["H", 0.6667, 0.1667, 0.2588], ["H", 0.8333, 0.5, 0.2588], ["H", 0.0, 0.8333, 0.2588], ["H", 0.0, 0.3333, 0.2588], ["O", 0.6495, 0.9688, 0.9061], ["O", 0.252, 0.8265, 0.7458], ["O", 0.8257, 0.4709, 0.6918], ["N", 0.3617, 0.346, 0.9098], ["O", 0.2685, 0.9435, 0.6935], ["O", 0.0952, 0.954, 0.7599], ["O", 0.5008, 0.6418, 0.9138], ["O", 0.4721, 0.8503, 0.6845], ["O", 0.3273, 0.4968, 0.6926], ["O", 0.4558, 0.8699, 0.8631], ["O", 0.1309, 0.0277, 0.9146], ["Ta", 0.8381, 0.0959, 0.7274], ["O", 0.5096, 0.3611, 0.6867], ["N", 0.9911, 0.727, 0.8106], ["O", 0.3213, 0.161, 0.6377], ["Ta", 0.338, 0.3698, 0.6708], ["Ta", 0.3195, 0.8406, 0.8345], ["O", 0.971, 0.6714, 0.7318], ["Ta", 0.6559, 0.6798, 0.9372], ["O", 0.0428, 0.2384, 0.9131], ["O", 0.0167, 0.0023, 0.9648], ["Ta", 0.4957, 0.5113, 0.8804], ["O", 0.7224, 0.1413, 0.7518], ["O", 0.792, 0.9557, 0.7556], ["O", 0.8446, 0.1416, 0.7997], ["Ta", 0.6286, 0.964, 0.7815], ["N", 0.8922, 0.4568, 0.8684], ["Ta", 0.9734, 0.1578, 0.8289], ["O", 0.3071, 0.5484, 0.7894], ["Ta", 0.2871, 0.7796, 0.668], ["Ta", 0.8204, 0.824, 0.6671], ["O", 0.3641, 0.5016, 0.8519], ["Ta", 0.6838, 0.308, 0.877], ["O", 0.7065, 0.6562, 0.6876], ["O", 0.6729, 0.3534, 0.6376], ["Ta", 0.7933, 0.2935, 0.7864], ["O", 0.1492, 0.8225, 0.9649], ["Ta", 0.0042, 0.368, 0.8909], ["Ta", 0.6578, 0.1038, 0.9321], ["O", 0.6992, 0.117, 0.6978], ["Ta", 0.9869, 0.4907, 0.7181], ["O", 0.3202, 0.6747, 0.6379], ["O", 0.6559, 0.3304, 0.9651], ["Ta", 0.2023, 0.4815, 0.8269], ["O", 0.5313, 0.5112, 0.965], ["O", 0.5146, 0.0073, 0.963], ["Ta", 0.6508, 0.9958, 0.6663], ["Ta", 0.0075, 0.8596, 0.9349], ["O", 0.8502, 0.0551, 0.8614], ["O", 0.0087, 0.8838, 0.6909], ["Ta", 0.9951, 0.3315, 0.6571], ["N", 0.687, 0.8466, 0.6412], ["O", 0.0667, 0.7357, 0.9157], ["O", 0.0031, 0.9792, 0.6394], ["O", 0.5123, 0.0032, 0.6381], ["O", 0.0241, 0.2112, 0.7446], ["O", 0.8667, 0.4071, 0.7515], ["Ta", 0.5124, 0.3225, 0.9364], ["O", 0.1535, 0.5381, 0.9095], ["N", 0.518, 0.8213, 0.7503], ["N", 0.0759, 0.3246, 0.8559], ["O", 0.3129, 0.6836, 0.9637], ["O", 0.575, 0.4028, 0.8635], ["O", 0.9986, 0.4934, 0.6378], ["O", 0.7573, 0.4213, 0.8096], ["Ta", 0.1813, 0.012, 0.6649], ["O", 0.1414, 0.6463, 0.6918], ["N", 0.4012, 0.8398, 0.7989], ["O", 0.6356, 0.7206, 0.8669], ["O", 0.2098, 0.1771, 0.6869], ["Ta", 0.0921, 0.9178, 0.8019], ["O", 0.8126, 0.2707, 0.909], ["O", 0.6547, 0.1602, 0.8551], ["N", 0.1898, 0.8535, 0.6403], ["Ta", 0.1917, 0.3654, 0.7623], ["O", 0.8058, 0.9637, 0.6919], ["Ta", 0.652, 0.9009, 0.8619], ["O", 0.8072, 0.1544, 0.9627], ["O", 0.8232, 0.6643, 0.6392], ["O", 0.1717, 0.3315, 0.964], ["N", 0.9755, 0.3244, 0.6984], ["O", 0.0033, 0.513, 0.9644], ["Ta", 0.1124, 0.8547, 0.727], ["O", 0.8325, 0.8133, 0.9165], ["O", 0.842, 0.6954, 0.9643], ["O", 0.6507, 0.5121, 0.9161], ["Ta", 0.6858, 0.4779, 0.6696], ["O", 0.3334, 0.3501, 0.7484], ["N", 0.1679, 0.3351, 0.6412], ["Ta", 0.9449, 0.5401, 0.8283], ["O", 0.6518, 0.8939, 0.8202], ["O", 0.2584, 0.9788, 0.826], ["Ta", 0.3345, 0.7208, 0.7635], ["O", 0.4972, 0.4885, 0.6394], ["O", 0.0012, 0.9983, 0.8232], ["Ta", 0.1479, 0.65, 0.9409], ["O", 0.154, 0.2816, 0.8035], ["N", 0.177, 0.6397, 0.8406], ["O", 0.6565, 0.8151, 0.9652], ["N", 0.8272, 0.1636, 0.6407], ["O", 0.604, 0.1261, 0.7953], ["N", 0.5516, 0.1965, 0.9127], ["Ta", 0.1942, 0.2199, 0.9321], ["N", 0.3388, 0.1974, 0.9609], ["O", 0.1663, 0.5261, 0.743], ["N", 0.9976, 0.4184, 0.8064]]}, "structure_after_r2scan": {"lattice_angstrom": [[9.228, 5.328, 0.0], [-9.228, 5.328, 0.0], [0.0, 0.0, 45.486]], "sites_fractional": [["Si", 0.9991, 0.4991, 0.6015], ["Si", 0.1698, 0.833, 0.6027], ["Si", 0.9995, 0.9957, 0.6024], ["Si", 0.1673, 0.3309, 0.603], ["Si", 0.3307, 0.6652, 0.6021], ["Si", 0.3328, 0.164, 0.6015], ["Si", 0.4983, 0.4965, 0.6033], ["Si", 0.6668, 0.8317, 0.6033], ["Si", 0.5017, 0.0006, 0.6017], ["Si", 0.6665, 0.3335, 0.6018], ["Si", 0.8319, 0.664, 0.6024], ["Si", 0.8306, 0.1628, 0.6025], ["C", 0.1654, 0.6655, 0.5883], ["C", 0.335, 0.9994, 0.5882], ["C", 0.1652, 0.1636, 0.5888], ["C", 0.3334, 0.499, 0.5893], ["C", 0.5, 0.8317, 0.589], ["C", 0.4987, 0.3315, 0.5885], ["C", 0.6651, 0.6641, 0.5894], ["C", 0.8339, 0.9977, 0.5889], ["C", 0.667, 0.167, 0.5884], ["C", 0.8333, 0.4999, 0.5884], ["C", 0.0001, 0.8303, 0.5891], ["C", 0.9995, 0.331, 0.5888], ["Si", 0.1662, 0.6666, 0.547], ["Si", 0.3337, 0.9999, 0.547], ["Si", 0.1659, 0.166, 0.5472], ["Si", 0.3334, 0.4998, 0.5475], ["Si", 0.5001, 0.8328, 0.5474], ["Si", 0.4996, 0.3329, 0.5472], ["Si", 0.666, 0.6661, 0.5475], ["Si", 0.8336, 0.9996, 0.5473], ["Si", 0.6667, 0.1669, 0.547], ["Si", 0.8334, 0.5003, 0.547], ["Si", 0.9999, 0.8325, 0.5473], ["Si", 0.9999, 0.3326, 0.5473], ["C", 0.1667, 0.5, 0.5334], ["C", 0.3333, 0.8333, 0.5334], ["C", 0.1667, 1.0, 0.5334], ["C", 0.3333, 0.3333, 0.5334], ["C", 0.5, 0.6667, 0.5334], ["C", 0.5, 0.1667, 0.5334], ["C", 0.6667, 0.5, 0.5334], ["C", 0.8333, 0.8333, 0.5334], ["C", 0.6667, 1.0, 0.5334], ["C", 0.8333, 0.3333, 0.5334], ["C", 0.0, 0.6667, 0.5334], ["C", 0.0, 0.1667, 0.5334], ["Si", 0.1667, 0.5, 0.4918], ["Si", 0.3333, 0.8333, 0.4918], ["Si", 0.1667, 1.0, 0.4918], ["Si", 0.3333, 0.3333, 0.4918], ["Si", 0.5, 0.6667, 0.4918], ["Si", 0.5, 0.1667, 0.4918], ["Si", 0.6667, 0.5, 0.4918], ["Si", 0.8333, 0.8333, 0.4918], ["Si", 0.6667, 1.0, 0.4918], ["Si", 0.8333, 0.3333, 0.4918], ["Si", 0.0, 0.6667, 0.4918], ["Si", 0.0, 0.1667, 0.4918], ["C", 0.1667, 0.6667, 0.4779], ["C", 0.3333, 0.0, 0.4779], ["C", 0.1667, 0.1667, 0.4779], ["C", 0.3333, 0.5, 0.4779], ["C", 0.5, 0.8333, 0.4779], ["C", 0.5, 0.3333, 0.4779], ["C", 0.6667, 0.6667, 0.4779], ["C", 0.8333, 0.0, 0.4779], ["C", 0.6667, 0.1667, 0.4779], ["C", 0.8333, 0.5, 0.4779], ["C", 0.0, 0.8333, 0.4779], ["C", 0.0, 0.3333, 0.4779], ["Si", 0.1667, 0.6667, 0.4364], ["Si", 0.3333, 0.0, 0.4364], ["Si", 0.1667, 0.1667, 0.4364], ["Si", 0.3333, 0.5, 0.4364], ["Si", 0.5, 0.8333, 0.4364], ["Si", 0.5, 0.3333, 0.4364], ["Si", 0.6667, 0.6667, 0.4364], ["Si", 0.8333, 0.0, 0.4364], ["Si", 0.6667, 0.1667, 0.4364], ["Si", 0.8333, 0.5, 0.4364], ["Si", 0.0, 0.8333, 0.4364], ["Si", 0.0, 0.3333, 0.4364], ["C", 1.0, 0.5, 0.4227], ["C", 0.1667, 0.8333, 0.4227], ["C", 0.0, 0.0, 0.4227], ["C", 0.1667, 0.3333, 0.4227], ["C", 0.3333, 0.6667, 0.4227], ["C", 0.3333, 0.1667, 0.4227], ["C", 0.5, 0.5, 0.4227], ["C", 0.6667, 0.8333, 0.4227], ["C", 0.5, 1.0, 0.4227], ["C", 0.6667, 0.3333, 0.4227], ["C", 0.8333, 0.6667, 0.4227], ["C", 0.8333, 0.1667, 0.4227], ["Si", 1.0, 0.5, 0.3811], ["Si", 0.1667, 0.8333, 0.3811], ["Si", 0.0, 0.0, 0.3811], ["Si", 0.1667, 0.3333, 0.3811], ["Si", 0.3333, 0.6667, 0.3811], ["Si", 0.3333, 0.1667, 0.3811], ["Si", 0.5, 0.5, 0.3811], ["Si", 0.6667, 0.8333, 0.3811], ["Si", 0.5, 1.0, 0.3811], ["Si", 0.6667, 0.3333, 0.3811], ["Si", 0.8333, 0.6667, 0.3811], ["Si", 0.8333, 0.1667, 0.3811], ["C", 0.1667, 0.6667, 0.3672], ["C", 0.3333, 0.0, 0.3672], ["C", 0.1667, 0.1667, 0.3672], ["C", 0.3333, 0.5, 0.3672], ["C", 0.5, 0.8333, 0.3672], ["C", 0.5, 0.3333, 0.3672], ["C", 0.6667, 0.6667, 0.3672], ["C", 0.8333, 0.0, 0.3672], ["C", 0.6667, 0.1667, 0.3672], ["C", 0.8333, 0.5, 0.3672], ["C", 0.0, 0.8333, 0.3672], ["C", 0.0, 0.3333, 0.3672], ["H", 0.1667, 0.6667, 0.3437], ["H", 0.3333, 0.0, 0.3437], ["H", 0.1667, 0.1667, 0.3437], ["H", 0.3333, 0.5, 0.3437], ["H", 0.5, 0.8333, 0.3437], ["H", 0.5, 0.3333, 0.3437], ["H", 0.6667, 0.6667, 0.3437], ["H", 0.8333, 0.0, 0.3437], ["H", 0.6667, 0.1667, 0.3437], ["H", 0.8333, 0.5, 0.3437], ["H", 0.0, 0.8333, 0.3437], ["H", 0.0, 0.3333, 0.3437], ["Si", 0.9976, 0.4995, 0.0012], ["Si", 0.1642, 0.8335, 0.001], ["Si", 0.0027, 0.0018, 0.0005], ["Si", 0.1666, 0.3328, 0.9994], ["Si", 0.3314, 0.6696, 0.9999], ["Si", 0.3333, 0.1715, 0.9987], ["Si", 0.5043, 0.5015, 0.001], ["Si", 0.6648, 0.832, 0.0009], ["Si", 0.5, 0.0015, 0.9993], ["Si", 0.6647, 0.333, 0.0011], ["Si", 0.8345, 0.6715, 0.0004], ["Si", 0.8278, 0.164, 0.9984], ["C", 0.1648, 0.6666, 0.0144], ["C", 0.3327, 0.0017, 0.0124], ["C", 0.1669, 0.1682, 0.0141], ["C", 0.3344, 0.5025, 0.0125], ["C", 0.4986, 0.8344, 0.0135], ["C", 0.4993, 0.3338, 0.0146], ["C", 0.6678, 0.6682, 0.0149], ["C", 0.8333, 0.0005, 0.0128], ["C", 0.6655, 0.1667, 0.014], ["C", 0.8324, 0.502, 0.0134], ["C", 0.0003, 0.8351, 0.0146], ["C", 0.9976, 0.3318, 0.0125], ["Si", 0.1664, 0.6666, 0.0557], ["Si", 0.3334, 0.0007, 0.0548], ["Si", 0.167, 0.1669, 0.0553], ["Si", 0.3336, 0.5005, 0.0549], ["Si", 0.4995, 0.8334, 0.0552], ["Si", 0.4994, 0.3329, 0.0556], ["Si", 0.667, 0.6669, 0.0558], ["Si", 0.8335, 0.0003, 0.0549], ["Si", 0.6664, 0.1663, 0.0552], ["Si", 0.833, 0.5005, 0.0553], ["Si", 0.9999, 0.8336, 0.0557], ["Si", 0.9991, 0.3324, 0.0548], ["C", 0.1667, 0.5, 0.0691], ["C", 0.3333, 0.8333, 0.0691], ["C", 0.1667, 1.0, 0.0691], ["C", 0.3333, 0.3333, 0.0691], ["C", 0.5, 0.6667, 0.0691], ["C", 0.5, 0.1667, 0.0691], ["C", 0.6667, 0.5, 0.0691], ["C", 0.8333, 0.8333, 0.0691], ["C", 0.6667, 1.0, 0.0691], ["C", 0.8333, 0.3333, 0.0691], ["C", 0.0, 0.6667, 0.0691], ["C", 0.0, 0.1667, 0.0691], ["Si", 0.1667, 0.5, 0.1107], ["Si", 0.3333, 0.8333, 0.1107], ["Si", 0.1667, 1.0, 0.1107], ["Si", 0.3333, 0.3333, 0.1107], ["Si", 0.5, 0.6667, 0.1107], ["Si", 0.5, 0.1667, 0.1107], ["Si", 0.6667, 0.5, 0.1107], ["Si", 0.8333, 0.8333, 0.1107], ["Si", 0.6667, 1.0, 0.1107], ["Si", 0.8333, 0.3333, 0.1107], ["Si", 0.0, 0.6667, 0.1107], ["Si", 0.0, 0.1667, 0.1107], ["C", 0.1667, 0.6667, 0.1246], ["C", 0.3333, 0.0, 0.1246], ["C", 0.1667, 0.1667, 0.1246], ["C", 0.3333, 0.5, 0.1246], ["C", 0.5, 0.8333, 0.1246], ["C", 0.5, 0.3333, 0.1246], ["C", 0.6667, 0.6667, 0.1246], ["C", 0.8333, 0.0, 0.1246], ["C", 0.6667, 0.1667, 0.1246], ["C", 0.8333, 0.5, 0.1246], ["C", 0.0, 0.8333, 0.1246], ["C", 0.0, 0.3333, 0.1246], ["Si", 0.1667, 0.6667, 0.1661], ["Si", 0.3333, 0.0, 0.1661], ["Si", 0.1667, 0.1667, 0.1661], ["Si", 0.3333, 0.5, 0.1661], ["Si", 0.5, 0.8333, 0.1661], ["Si", 0.5, 0.3333, 0.1661], ["Si", 0.6667, 0.6667, 0.1661], ["Si", 0.8333, 0.0, 0.1661], ["Si", 0.6667, 0.1667, 0.1661], ["Si", 0.8333, 0.5, 0.1661], ["Si", 0.0, 0.8333, 0.1661], ["Si", 0.0, 0.3333, 0.1661], ["C", 1.0, 0.5, 0.1798], ["C", 0.1667, 0.8333, 0.1798], ["C", 0.0, 0.0, 0.1798], ["C", 0.1667, 0.3333, 0.1798], ["C", 0.3333, 0.6667, 0.1798], ["C", 0.3333, 0.1667, 0.1798], ["C", 0.5, 0.5, 0.1798], ["C", 0.6667, 0.8333, 0.1798], ["C", 0.5, 1.0, 0.1798], ["C", 0.6667, 0.3333, 0.1798], ["C", 0.8333, 0.6667, 0.1798], ["C", 0.8333, 0.1667, 0.1798], ["Si", 1.0, 0.5, 0.2214], ["Si", 0.1667, 0.8333, 0.2214], ["Si", 0.0, 0.0, 0.2214], ["Si", 0.1667, 0.3333, 0.2214], ["Si", 0.3333, 0.6667, 0.2214], ["Si", 0.3333, 0.1667, 0.2214], ["Si", 0.5, 0.5, 0.2214], ["Si", 0.6667, 0.8333, 0.2214], ["Si", 0.5, 1.0, 0.2214], ["Si", 0.6667, 0.3333, 0.2214], ["Si", 0.8333, 0.6667, 0.2214], ["Si", 0.8333, 0.1667, 0.2214], ["C", 0.1667, 0.6667, 0.2353], ["C", 0.3333, 0.0, 0.2353], ["C", 0.1667, 0.1667, 0.2353], ["C", 0.3333, 0.5, 0.2353], ["C", 0.5, 0.8333, 0.2353], ["C", 0.5, 0.3333, 0.2353], ["C", 0.6667, 0.6667, 0.2353], ["C", 0.8333, 0.0, 0.2353], ["C", 0.6667, 0.1667, 0.2353], ["C", 0.8333, 0.5, 0.2353], ["C", 0.0, 0.8333, 0.2353], ["C", 0.0, 0.3333, 0.2353], ["H", 0.1667, 0.6667, 0.2588], ["H", 0.3333, 0.0, 0.2588], ["H", 0.1667, 0.1667, 0.2588], ["H", 0.3333, 0.5, 0.2588], ["H", 0.5, 0.8333, 0.2588], ["H", 0.5, 0.3333, 0.2588], ["H", 0.6667, 0.6667, 0.2588], ["H", 0.8333, 0.0, 0.2588], ["H", 0.6667, 0.1667, 0.2588], ["H", 0.8333, 0.5, 0.2588], ["H", 0.0, 0.8333, 0.2588], ["H", 0.0, 0.3333, 0.2588], ["O", 0.6282, 0.9548, 0.9064], ["O", 0.2441, 0.8109, 0.7448], ["O", 0.8177, 0.4618, 0.6918], ["N", 0.3597, 0.3393, 0.9103], ["O", 0.2618, 0.9353, 0.6936], ["O", 0.0928, 0.9454, 0.7603], ["O", 0.4971, 0.6334, 0.9147], ["O", 0.4669, 0.8461, 0.6841], ["O", 0.3219, 0.49, 0.6924], ["O", 0.4261, 0.8579, 0.8605], ["O", 0.134, 0.021, 0.9146], ["Ta", 0.8232, 0.0814, 0.7275], ["O", 0.5044, 0.3529, 0.6864], ["N", 0.0454, 0.7347, 0.8137], ["O", 0.3179, 0.1565, 0.6377], ["Ta", 0.3334, 0.3636, 0.6705], ["Ta", 0.2808, 0.8173, 0.8325], ["O", 0.9628, 0.662, 0.732], ["Ta", 0.6556, 0.678, 0.9375], ["O", 0.0365, 0.2228, 0.9137], ["O", 0.0203, 0.0007, 0.9645], ["Ta", 0.4943, 0.5021, 0.8813], ["O", 0.7065, 0.1273, 0.752], ["O", 0.7732, 0.9399, 0.7556], ["O", 0.8253, 0.1209, 0.7998], ["Ta", 0.6118, 0.951, 0.7819], ["N", 0.8874, 0.4352, 0.8671], ["Ta", 0.9562, 0.1348, 0.8287], ["O", 0.2959, 0.5272, 0.7895], ["Ta", 0.2806, 0.7712, 0.6682], ["Ta", 0.817, 0.8175, 0.6671], ["O", 0.3585, 0.475, 0.8521], ["Ta", 0.6783, 0.2925, 0.8767], ["O", 0.7002, 0.6501, 0.6874], ["O", 0.6708, 0.3491, 0.6374], ["Ta", 0.783, 0.2801, 0.7864], ["O", 0.1464, 0.8163, 0.9646], ["Ta", 0.0005, 0.3507, 0.8906], ["Ta", 0.6519, 0.0957, 0.9326], ["O", 0.6936, 0.1095, 0.6976], ["Ta", 0.9778, 0.4799, 0.7181], ["O", 0.3163, 0.6698, 0.6379], ["O", 0.6561, 0.3273, 0.9653], ["Ta", 0.2003, 0.456, 0.8277], ["O", 0.533, 0.5073, 0.9652], ["O", 0.5087, 0.0031, 0.9632], ["Ta", 0.6468, 0.9907, 0.6655], ["Ta", 0.0073, 0.8534, 0.9346], ["O", 0.8261, 0.0373, 0.8602], ["O", 0.0037, 0.8747, 0.6907], ["Ta", 0.9926, 0.3276, 0.6565], ["N", 0.6854, 0.8452, 0.6411], ["O", 0.0624, 0.7267, 0.9154], ["O", 0.0009, 0.9753, 0.6395], ["O", 0.514, 0.004, 0.6377], ["O", 0.0102, 0.1941, 0.7438], ["O", 0.8598, 0.3923, 0.7513], ["Ta", 0.5131, 0.3203, 0.937], ["O", 0.1438, 0.5222, 0.91], ["N", 0.5025, 0.8031, 0.7513], ["N", 0.0672, 0.2978, 0.8559], ["O", 0.3108, 0.678, 0.9636], ["O", 0.5769, 0.3962, 0.8643], ["O", 0.9961, 0.4906, 0.6377], ["O", 0.7632, 0.4234, 0.8085], ["Ta", 0.1775, 0.0067, 0.6648], ["O", 0.1347, 0.6359, 0.6919], ["N", 0.3783, 0.823, 0.7989], ["O", 0.6133, 0.7124, 0.8668], ["O", 0.2045, 0.1709, 0.6868], ["Ta", 0.0999, 0.9223, 0.8025], ["O", 0.8079, 0.2559, 0.9079], ["O", 0.6386, 0.138, 0.8558], ["N", 0.1882, 0.8493, 0.6403], ["Ta", 0.178, 0.3461, 0.7624], ["O", 0.7986, 0.9541, 0.6922], ["Ta", 0.6239, 0.891, 0.8616], ["O", 0.804, 0.1496, 0.9627], ["O", 0.8207, 0.6614, 0.6392], ["O", 0.169, 0.3263, 0.9639], ["N", 0.9715, 0.3189, 0.6977], ["O", 0.0014, 0.5088, 0.9642], ["Ta", 0.1063, 0.8446, 0.7271], ["O", 0.8315, 0.8082, 0.9162], ["O", 0.8403, 0.6931, 0.9642], ["O", 0.6488, 0.5082, 0.916], ["Ta", 0.6798, 0.4719, 0.6694], ["O", 0.3181, 0.3303, 0.748], ["N", 0.166, 0.3313, 0.6409], ["Ta", 0.9505, 0.5254, 0.8282], ["O", 0.6275, 0.8765, 0.8199], ["O", 0.2724, 0.9976, 0.8232], ["Ta", 0.3187, 0.701, 0.7638], ["O", 0.4942, 0.4843, 0.6394], ["O", 0.983, 0.973, 0.8239], ["Ta", 0.1467, 0.6427, 0.9405], ["O", 0.1391, 0.2537, 0.8027], ["N", 0.1702, 0.6059, 0.8422], ["O", 0.6542, 0.8129, 0.9651], ["N", 0.8245, 0.1605, 0.6406], ["O", 0.591, 0.1152, 0.7958], ["N", 0.5503, 0.1919, 0.9132], ["Ta", 0.1918, 0.2114, 0.9328], ["N", 0.3395, 0.195, 0.9611], ["O", 0.1539, 0.5097, 0.7436], ["N", 0.9879, 0.3935, 0.8062]]}, "definitions": "The barrier for holes is the channel's valence edge less the insulator's, and that for electrons is the insulator's conduction edge less the channel's. By our own rule, the glass's valence edge passes over one filled level for every 20 anions, which in oxides usually puts it 0.2 to 0.7 eV under the highest, and with nitrogen can put it further. Its conduction edge passes over up to as many empty levels that are spread over fewer than ten atoms.", "run_times": ["r²SCAN and HSE06 on the channel's crystal (8 atoms): 8 s on 16 vCPUs (Intel Xeon).", "melt, quench and vibrations of the glass with PET-MAD, 6 runs (98 atoms): 875 to 1,927 s each on 4 vCPUs (AMD EPYC, Intel Xeon).", "r²SCAN relaxation of the glass in the DFT code, 6 runs (98 atoms): 231 to 606 s each on 16 vCPUs (AMD EPYC, Intel Xeon).", "levels of the glass in the DFT code, once with HSE06 and twice with dielectric-dependent PBE0, 6 runs (98 atoms): 158 to 317 s each on 16 vCPUs (AMD EPYC).", "melt and quench of the insulator on the channel with PET-MAD, 10 runs (274 atoms): 662 to 1,821 s each on 16 vCPUs (AMD EPYC, Intel Xeon).", "r²SCAN relaxation of the stack in the DFT code, 10 runs (370 atoms): 206 to 547 s each on 16 vCPUs (AMD EPYC, Intel Xeon)."]}